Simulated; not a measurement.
{"title": "A matched pair for the selective deposition of HfO₂: HfCl₄, with SiMe₂(NMe₂)₂ as the inhibitor, on oxidised W and on SiO₂", "precursor": "HfCl₄ [hafnium tetrachloride]", "inhibitor": "SiMe₂(NMe₂)₂ [bis(dimethylamino)dimethylsilane]", "co-reactant": "H₂O [water]", "series": ["Selective deposition: HfCl₄ [hafnium tetrachloride], after SiMe₂(NMe₂)₂ [bis(dimethylamino)dimethylsilane], on two surfaces. The first is each member in turn, and the second is amorphous SiO₂ with 4.1 OH per nm²", "Selective deposition: HfCl₄ [hafnium tetrachloride], after each inhibitor, on two surfaces. The first is amorphous WO₃ with 4.1 OH per nm² (a model of tungsten's native oxide), and the second is amorphous SiO₂ with 4.1 OH per nm²"], "method": "Plane-wave PAW DFT, on periodic slabs. Learned potentials quenched any glass and proposed the poses and paths, and r²SCAN+rVV10 refined the lowest, so it gives the structures, bond lengths and charges. The other functionals' energies are single points on those structures, with hybrids only where the slab has a gap. A lower pose or path may exist, and only a few sorts of first reaction were searched. On a layer those were up to three sorts at what is left of the surface, and one attack on the inhibitor.", "known_errors": "Such calculations failed our test of whether they predict a measured selectivity. A kinetic rule, which we fixed beforehand, turned their energies into a call of growth on one surface, on the other, or with no selectivity. It was right for 22 of 50 published cases (44%), where always saying “no selectivity” is right for 25. Of the 25 selective cases it got 6 and had 3 backwards, and it called 9 of the other 25 selective. Where all the functionals agreed it was right for 19 of 38. On 24 further cases it got 11, as does that same guess. This tests the slabs, the energies and that rule together, and says nothing of any one energy's accuracy. The simpler comparisons of rates that are given here weren't tested themselves, and neither they nor the methods' agreement should be read as a forecast of whether or where a film grows. Each surface is one small, ideal patch, which is taken to stay as it is. A rate is that of the most reactive site that was found, however scarce, so a face with few such sites can seem as reactive as one with many. Steps, grain boundaries, dirt, later reactions, the precursor's decomposition in the gas and the growth of nuclei are left out, so a ratio of first steps' rates isn't a film's selectivity. This method's transition states missed our check against measurements: r²SCAN+rVV10 put 18 of 19, mostly of small molecules on silicon and metals, lower against the gas than experiments do, and was off by 0.38 eV on average (76% of their mean size, or 3.7 decades in a rate at 250 °C), and rev-vdW-DF2 by 0.30 eV (59%). A second check judged r²SCAN+rVV10's mean errors by pass marks that we fixed beforehand. Its measurements are mostly of small molecules, and its desorptions mostly of weakly bound ones, near 200 K. The 55 free-energy barriers to desorption from metals were 22% off, mostly too high, which passes, but is no better than guessing one value for all (rev-vdW-DF2 was 30% off, mostly too low, and misses). Without Au and Ag r²SCAN+rVV10's error is 32%, which would miss. The 31 on bare oxides and graphite were 18% off, which passes (rev-vdW-DF2 was 29% off, and misses). The 20 prefactors of desorption were 1.5 decades off, mostly too high, which only just passes, but is no better than guessing one value for all. The 16 free-energy barriers to a first reaction on metals were 26% off, mostly too low, which misses (rev-vdW-DF2 was 26% off, mostly too low, and misses). The 14 free-energy barriers to a layer's decomposition on metals were 51% off, mostly too high, which misses, and is no better than guessing one value for all (rev-vdW-DF2 was 50% off, and misses). The worst was four times too high, in a perfect layer that left its fragments no free site, and 3 more layers gave no value. The 10 chances that a precursor reacts at a collision were 4.2 decades off, too high in 8, which misses, and is no better than guessing one value for all (rev-vdW-DF2 was 4.0 decades off, too high in 8, and misses). About half of those references are our estimates from the dose that saturates a face, whereas the calculation is for its best site. The 12 chances that H₂ or CH₄ reacts at a collision with a metal were 1.6 decades off, too high in 12, which passes (rev-vdW-DF2 was 1.0 decades off, too high in 10, and passes). The 43 full layers' densities were 27% off, which misses. On metals the outcome was right for 42 of 43 molecules that react on heating, and 18 of 27 that leave whole, which misses. Another 5 of its slowest cases hadn't ended. No rate was checked for a precursor of Mo, Ru or Hf, on a native oxide, or for any precursor on a layer. The SiO₂ slab isn't in its lowest form. The values here count from the slab as it was prepared, unless they say otherwise.", "definitions": "Energies are electronic ones, in eV, with no zero-point term. A binding energy, a top and a reaction energy count from the surface and the molecule apart, and are negative where they lie lower. A reaction's top is its highest saddle, or what stands in for one, and its products may lie higher still. Its barrier is that top above the whole molecule's bound state, as it's given. No barrier was searched between that state and the gas or a path's start, so the desorption barrier is taken as the binding's size. A reaction's values are those of the site where its path was followed, and its product may lie lower at another. A table of the fastest reaction's rates takes each method's own fastest at each temperature. But on a layer each reaction's way in from the gas was followed too, and gives the top where it's the harder step. A layer's loss counts from the intact layer, with any co-reactant apart. It's that of one of the better-held molecules, so a weaker one may go sooner, and the last ones later. A method that has no value for it is given r²SCAN+rVV10's in the fates. Those and the uptakes are a freshly dosed layer's, before any co-reactant. A star marks what is bound to the surface, and ·H a molecule or ligand that has taken up a hydrogen.", "rates": {"about": "Rates are by transition-state theory, from each named method's energies on r²SCAN+rVV10's structures, with a value for each temperature. The spread is the range of the methods' logarithms. rev-vdW-DF2 and optB88-vdW are close kin, so their agreement shows little. Gases are ideal, with their translation, rigid rotation, symmetry number and spin. Calculated vibrations are r²SCAN+rVV10's harmonic ones, of the whole molecule and of the surface's light atoms that it engages. A small imaginary one counts as real, and any under 50 cm⁻¹ is raised to that. Vibrations from the clean face are r²SCAN+rVV10's harmonic ones for the same sort of state without the inhibitor, so they leave out any entropy that crowding takes. Estimated vibrations come from a rule of ours, which turns a gas's rigid motions into soft vibrations and is fitted to calculated ones, so their prefactors are only typical ones. On 919 calculated states, most of them outside that fit, it misses the free energy's thermal part by 12% on average (about 13-fold in a rate at 280 °C), and by far more with bulky ligands, so it's shifted to match a like calculated state where there is one. Every site is taken to cover 0.2 nm², to match the calculated one, to ignore its neighbours and to trap each molecule that strikes it while it's empty. Desorption follows from that by detailed balance. “At once” marks a constant over kT/h, about 10¹³ s⁻¹, where this theory fails and no spread is given. A reaction's rate is how fast an unreacted site is converted for good, if that were its only reaction. A product can fall back until its by-product leaves, or until a further step uses it up, which is assumed to take a second. Only the time that a site spends unreacted is counted, so a rate can exceed that step's. A layer's group that leaves as a molecule counts as lost only once it's in the gas. The rate includes the wait for a molecule, so it can't exceed the collisions, and methods that all reach that limit may still differ on the barrier. Tunnelling, other conformers and a weakly bound molecule's free gliding are left out, so the spread isn't the whole error. These are single steps on an ideal face, and not rates of growth.", "celsius": [150, 250, 350], "pressures_Pa": {"precursor": 10, "inhibitor": 100, "co-reactant": 100}}, "surfaces": {"oxidised W": {"is": "amorphous WO₃ with 4.1 OH per nm² (a model of tungsten's native oxide)", "note": "This is one patch of 1.5 nm² of one glass, whose sites differ from each other and from other patches'. All of its W is W(VI), where a real native oxide has lower oxides and the metal beneath it, which can take or give electrons.", "slab's_band_edges_from_the_vacuum_eV": {"r²SCAN+rVV10": {"highest_filled": -8.19, "lowest_empty": -5.36}, "HSE06-D3(BJ)": {"highest_filled": -8.97, "lowest_empty": -5.14}}}, "SiO₂": {"is": "amorphous SiO₂ with 4.1 OH per nm²", "note": "This is one patch of 1.5 nm² of one glass, whose sites differ from each other and from other patches'. It has strained small rings, and hollows about 5 Å deep.", "slab's_band_edges_from_the_vacuum_eV": {"r²SCAN+rVV10": {"highest_filled": -8.15, "lowest_empty": -1.93}, "HSE06-D3(BJ)": {"highest_filled": -9.09, "lowest_empty": -1.75}}}}, "precursor_on_the_clean_surfaces": {"oxidised W": {"cell": "1.46 nm², 105 atoms before the gas, 1×1 k-points and 540 eV", "doubts": ["Some of these results are doubtful; see the notes after them."], "whole_molecule": {"held_by": "2 bonds between its Hf and the face's O and 2 hydrogen bonds between its Cl and the face's H", "shortest_distances_Å": {"its Hf to the face's O": 2.19, "its Cl to the face's H": 1.98}, "its_most_stretched_bond": "Hf–Cl, by 7%", "bader_charge_of_the_bound_molecule_e": 0.0, "binding_energy_eV": {"r²SCAN+rVV10": -1.28, "rev-vdW-DF2": -1.02, "optB88-vdW": -1.22, "HSE06-D3(BJ)": -1.38, "ωB97M-V": -1.25, "spread": "0.36 eV (28%)"}, "vibrations": "calculated", "desorption": {"log10_prefactor_per_second_at_250_C": 17.3, "log10_rate_constant_per_second": {"r²SCAN+rVV10": [3.0, 5.8, 7.6], "rev-vdW-DF2": [6.1, 8.3, 9.7], "optB88-vdW": [3.8, 6.4, 8.1], "HSE06-D3(BJ)": [1.9, 4.9, 6.8], "ωB97M-V": [3.5, 6.1, 7.9], "spread": [4.2, 3.4, 2.9]}}}, "fastest_reaction_by_r²SCAN+rVV10_at_250_C": {"equation": "O–H* + HfCl₄ → O–HfCl₃* + HCl", "sort": "exchange of its Cl with the face's O–H", "lengths_at_its_top_Å": {"O–H, parting": 1.43, "H–Cl, forming": 1.41, "Hf–O, forming": 2.14}, "reaction_energy_with_the_by_product_in_the_gas_eV": {"r²SCAN+rVV10": -0.73, "rev-vdW-DF2": -0.61, "optB88-vdW": -0.75, "HSE06-D3(BJ)": -0.87, "ωB97M-V": -0.77, "spread": "0.26 eV (36%)"}, "desorption_barrier_of_the_by_product_eV": {"r²SCAN+rVV10": 0.3, "rev-vdW-DF2": 0.2, "optB88-vdW": 0.26, "HSE06-D3(BJ)": 0.22, "ωB97M-V": 0.25, "spread": "0.10 eV (33%)"}, "vibrations": "calculated", "log10_prefactor_per_second_at_250_C": 12.6}, "notes_on_the_results": {"doubts": ["D3's coefficients for W switch near these structures, by a step of about 0.12 eV for each such atom, so HSE06-D3(BJ)'s values are less sure."]}}, "SiO₂": {"whole_molecule": {"held_by": "2 bonds between its Hf and the face's O and 2 hydrogen bonds between its Cl and the face's H", "shortest_distances_Å": {"its Hf to the face's O": 2.32, "its Cl to the face's H": 2.36}, "its_most_stretched_bond": "Hf–Cl, by 6%", "bader_charge_of_the_bound_molecule_e": -0.04, "binding_energy_eV": {"r²SCAN+rVV10": -1.32, "rev-vdW-DF2": -1.03, "optB88-vdW": -1.28, "HSE06-D3(BJ)": -1.36, "ωB97M-V": -1.44, "spread": "0.41 eV (31%)"}, "vibrations": "calculated", "desorption": {"log10_prefactor_per_second_at_250_C": 17.4, "log10_rate_constant_per_second": {"r²SCAN+rVV10": [3.0, 5.7, 7.6], "rev-vdW-DF2": [6.4, 8.5, 9.9], "optB88-vdW": [3.5, 6.2, 8.0], "HSE06-D3(BJ)": [2.5, 5.4, 7.3], "ωB97M-V": [1.6, 4.6, 6.7], "spread": [4.8, 3.9, 3.2]}}}, "fastest_reaction_by_r²SCAN+rVV10_at_250_C": {"equation": "O–H* + HfCl₄ → O–HfCl₃* + HCl", "sort": "exchange of its Cl with the face's O–H", "lengths_at_its_top_Å": {"O–H, parting": 1.39, "H–Cl, forming": 1.43, "Hf–O, forming": 2.1}, "reaction_energy_with_the_by_product_in_the_gas_eV": {"r²SCAN+rVV10": -0.56, "rev-vdW-DF2": -0.43, "optB88-vdW": -0.59, "HSE06-D3(BJ)": -0.66, "ωB97M-V": -0.67, "spread": "0.24 eV (43%)"}, "desorption_barrier_of_the_by_product_eV": {"r²SCAN+rVV10": 0.5, "rev-vdW-DF2": 0.4, "optB88-vdW": 0.49, "HSE06-D3(BJ)": 0.43, "ωB97M-V": 0.49, "spread": "0.10 eV (20%)"}, "vibrations": "calculated", "log10_prefactor_per_second_at_250_C": 12.5}}}, "inhibitor_on_the_clean_surfaces": {"oxidised W": {"cell": "1.46 nm², 105 atoms before the gas, 1×1 k-points and 540 eV", "doubts": ["Some of these results are doubtful; see the notes after them."], "whole_molecule": {"held_by": "2 bonds between its N and the face's W", "shortest_distances_Å": {"its N to the face's W": 2.34}, "its_most_stretched_bond": "Si–N, by 5%", "bader_charge_of_the_bound_molecule_e": 0.31, "binding_energy_eV": {"r²SCAN+rVV10": -1.28, "rev-vdW-DF2": -1.08, "optB88-vdW": -1.4, "HSE06-D3(BJ)": -0.99, "ωB97M-V": -1.29, "spread": "0.41 eV (32%)"}, "vibrations": "calculated", "desorption": {"log10_prefactor_per_second_at_250_C": 21.2, "log10_rate_constant_per_second": {"r²SCAN+rVV10": [8.1, 10.6, 12.3], "rev-vdW-DF2": [10.4, 12.5, "at once"], "optB88-vdW": [6.6, 9.4, 11.3], "HSE06-D3(BJ)": [11.5, "at once", "at once"], "ωB97M-V": [7.9, 10.5, 12.2], "spread": [4.9, null, null]}}}, "fastest_reaction_by_r²SCAN+rVV10_at_250_C": {"equation": "O–H* + SiMe₂(NMe₂)₂ → O–SiMe₂(NMe₂)* + HNMe₂, with further changes of bonds", "doubts": ["Some of these results are doubtful; see the notes after them."], "sort": "exchange of its NMe₂ with the face's O–H", "lengths_at_its_top_Å": {"O–H, parting": 1.54, "H–N, forming": 1.07, "Si–O, forming": 2.89}, "desorption_barrier_of_the_by_product_eV": {"r²SCAN+rVV10": 0.5, "rev-vdW-DF2": 0.44, "optB88-vdW": 0.6, "HSE06-D3(BJ)": 0.53, "spread": "0.16 eV (32%)"}, "vibrations": "calculated", "notes_on_the_results": {"doubts": ["Another proposed path, which might be lower, came to nothing in DFT.", "Its saddle is very loose, or another motion's.", "Bonds other than its own changed too, and the energies include that."]}}, "other_reactions": [{"equation": "SiMe₂(NMe₂)₂ → SiMe₂(NMe₂)* + NMe₂*", "r²SCAN+rVV10": {"reaction_energy_eV": -1.65}, "notes_on_the_results": {"doubts": ["At 250 °C its product mostly falls back."]}}], "notes_on_the_results": {"doubts": ["D3's coefficients for W switch near these structures, by a step of about 0.13 eV for each such atom, so HSE06-D3(BJ)'s values are less sure."]}}, "SiO₂": {"whole_molecule": {"held_by": "2 hydrogen bonds between its N and the face's H", "shortest_distances_Å": {"its N to the face's H": 1.6}, "bader_charge_of_the_bound_molecule_e": 0.17, "binding_energy_eV": {"r²SCAN+rVV10": -1.3, "rev-vdW-DF2": -1.23, "optB88-vdW": -1.45, "HSE06-D3(BJ)": -1.28, "ωB97M-V": -1.21, "spread": "0.24 eV (18%)"}, "vibrations": "calculated", "desorption": {"log10_prefactor_per_second_at_250_C": 20.2, "log10_rate_constant_per_second": {"r²SCAN+rVV10": [5.7, 8.5, 10.3], "rev-vdW-DF2": [6.5, 9.1, 10.9], "optB88-vdW": [3.9, 7.0, 9.1], "HSE06-D3(BJ)": [5.9, 8.6, 10.4], "ωB97M-V": [6.7, 9.3, 11.0], "spread": [2.8, 2.3, 1.9]}}}, "fastest_reaction_by_r²SCAN+rVV10_at_250_C": {"equation": "O–H* + SiMe₂(NMe₂)₂ → O–SiMe₂(NMe₂)* + HNMe₂", "sort": "exchange of its NMe₂ with the face's O–H", "lengths_at_its_top_Å": {"O–H, parting": 1.95, "H–N, forming": 1.02, "Si–O, forming": 2.2}, "desorption_barrier_of_the_by_product_eV": {"r²SCAN+rVV10": 0.41, "rev-vdW-DF2": 0.37, "optB88-vdW": 0.54, "HSE06-D3(BJ)": 0.41, "ωB97M-V": 0.45, "spread": "0.17 eV (41%)"}, "vibrations": "calculated", "log10_prefactor_per_second_at_250_C": 11.3}}}, "inhibitor_layers": {"oxidised W": {"form": "a layer of SiC₄H₁₃N from SiMe₂(NMe₂)₂, held by Si–O bonds, in place of some of the face's H (SiMe₂(NMe₂)₂ + 2 H* → SiC₄H₁₃N* + C₂H₇N)", "doubts": ["Some of these results are doubtful; see the notes after them."], "molecules_in_the_cell": 3, "molecules_per_nm2": 2.0, "height_Å": 3.1, "bonds_to_the_face": {"Si–O": {"for_each_molecule": 1.0, "mean_Å": 1.6}}, "hydrogen_bonds": {"its N–H to the face's O": {"for_each_molecule": 1.0, "mean_Å": 1.87}}, "share_of_the_face_hidden_from_above": 0.79, "widest_opening_from_above_Å": 2.8, "widest_opening_with_one_missing_Å": 6.4, "energy_of_adding_the_first_eV": {"r²SCAN+rVV10": -1.74, "rev-vdW-DF2": -1.69, "optB88-vdW": -1.92, "HSE06-D3(BJ)": -1.88, "ωB97M-V": -1.75, "spread": "0.23 eV (13%)"}, "notes_on_the_results": {"doubts": ["A lone molecule's first product reacted further as DFT relaxed it, and the layer is of what it became. In a crowded layer that might not happen.", "D3's coefficients for W switch near these structures, by a step of about 0.13 eV for each such atom, so HSE06-D3(BJ)'s values are less sure."]}}, "SiO₂": {"form": "a layer of SiC₄H₁₂N from SiMe₂(NMe₂)₂, held by Si–O bonds, in place of some of the face's H (SiMe₂(NMe₂)₂ + H* → SiC₄H₁₂N* + C₂H₇N)", "molecules_in_the_cell": 3, "molecules_per_nm2": 2.1, "height_Å": 3.8, "bonds_to_the_face": {"Si–O": {"for_each_molecule": 1.0, "mean_Å": 1.68}}, "share_of_the_face_hidden_from_above": 0.74, "widest_opening_from_above_Å": 4.0, "widest_opening_with_one_missing_Å": 6.1, "face's_protons_left_in_the_cell": {"O–H": 3}, "energy_of_adding_the_first_eV": {"r²SCAN+rVV10": -1.47, "rev-vdW-DF2": -1.4, "optB88-vdW": -1.56, "HSE06-D3(BJ)": -1.49, "ωB97M-V": -1.41, "spread": "0.16 eV (11%)"}, "loss_by_heat": {"equation": "C₄H₁₂NOSi* + H* → C₄H₁₃NOSi", "doubts": ["Some of these results are doubtful; see the notes after them."], "reaction_energy_with_the_by_product_in_the_gas_eV": {"r²SCAN+rVV10": 2.52, "rev-vdW-DF2": 2.26, "optB88-vdW": 2.59, "HSE06-D3(BJ)": 2.54, "ωB97M-V": 2.56, "spread": "0.33 eV (13%)"}, "vibrations": "calculated", "log10_rate_per_molecule_per_second": {"r²SCAN+rVV10": [-11.2, -6.6, -3.4], "rev-vdW-DF2": [-9.2, -4.9, -2.0], "optB88-vdW": [-10.5, -5.7, -2.6], "HSE06-D3(BJ)": [-10.9, -6.3, -3.2], "ωB97M-V": [-10.9, -6.3, -3.2], "spread": [2.0, 1.7, 1.4]}, "notes_on_the_results": {"doubts": ["Another proposed path, which might be lower, came to nothing in DFT.", "A path with a saddle 0.22 eV lower was passed over, for its poorer product or its other stages.", "The layer is crowded, in that its weakest molecule gains 0.5 eV less than a lone one in r²SCAN+rVV10. Any one molecule's loss can relieve that, so a fast loss may only thin the layer."]}}, "loss_by_H₂O": {"equation": "C₄H₁₂NSi* + H₂O → C₄H₁₃NOSi + H*", "doubts": ["Some of these results are doubtful; see the notes after them."], "reaction_energy_with_the_by_product_in_the_gas_eV": {"r²SCAN+rVV10": 0.35, "rev-vdW-DF2": 0.25, "optB88-vdW": 0.52, "HSE06-D3(BJ)": 0.47, "ωB97M-V": 0.52, "spread": "0.27 eV (77%)"}, "vibrations": "calculated", "log10_rate_per_molecule_per_second": {"r²SCAN+rVV10": [-10.5, -8.3, -6.8], "rev-vdW-DF2": [-10.3, -8.2, -6.7], "optB88-vdW": [-10.3, -8.2, -6.7], "HSE06-D3(BJ)": [-11.8, -9.4, -7.7], "ωB97M-V": [-11.7, -9.3, -7.7], "spread": [1.5, 1.2, 1.0]}, "notes_on_the_results": {"doubts": ["The layer is crowded, in that its weakest molecule gains 0.5 eV less than a lone one in r²SCAN+rVV10. Any one molecule's loss can relieve that, so a fast loss may only thin the layer."]}}}}, "precursor_on_a_full_layer": {"oxidised W": {"cell": "1.46 nm², with 156 atoms in the slab and its layer, 1×1 k-points and a cutoff of 540 eV", "doubts": ["Some of these results are doubtful; see the notes after them."], "not_searched": ["The layer leaves no site for exchange of its Cl with the face's O–H."], "whole_molecule": {"held_by": "bonding of its Hf to the face's O", "shortest_distances_Å": {"its Hf to the face's O": 2.05}, "height_of_its_Hf_above_the_undisturbed_layer's_highest_heavy_atom_Å": 0.4, "bader_charge_of_the_bound_molecule_e": -0.13, "binding_energy_eV": {"r²SCAN+rVV10": -1.33, "rev-vdW-DF2": -1.09, "optB88-vdW": -1.33, "HSE06-D3(BJ)": -1.39, "ωB97M-V": -1.48, "spread": "0.39 eV (29%)"}, "vibrations": "estimated", "desorption": {"log10_prefactor_per_second_at_250_C": 17.8, "log10_rate_constant_per_second": {"r²SCAN+rVV10": [1.9, 4.9, 7.0], "rev-vdW-DF2": [4.7, 7.2, 8.9], "optB88-vdW": [1.8, 4.9, 6.9], "HSE06-D3(BJ)": [1.1, 4.3, 6.5], "ωB97M-V": [0.1, 3.5, 5.8], "spread": [4.6, 3.7, 3.1]}}}, "notes_on_the_results": {"doubts": ["D3's coefficients for W switch near these structures, by a step of about 0.13 eV for each such atom, so HSE06-D3(BJ)'s values are less sure."]}}, "SiO₂": {"whole_molecule": {"held_by": "bonding of its Hf to the face's O, bonding of its Hf to an inhibitor's N and hydrogen bonding of its Cl to the face's H", "shortest_distances_Å": {"its Cl to the face's H": 2.38, "its Hf to an inhibitor's N": 2.51, "its Hf to the face's O": 2.29}, "height_of_its_Hf_above_the_undisturbed_layer's_highest_heavy_atom_Å": -0.4, "bader_charge_of_the_bound_molecule_e": -0.09, "binding_energy_eV": {"r²SCAN+rVV10": -1.1, "rev-vdW-DF2": -0.74, "optB88-vdW": -1.0, "HSE06-D3(BJ)": -1.06, "ωB97M-V": -1.35, "spread": "0.61 eV (55%)"}, "vibrations": "estimated", "desorption": {"log10_prefactor_per_second_at_250_C": 17.4, "log10_rate_constant_per_second": {"r²SCAN+rVV10": [4.7, 7.1, 8.8], "rev-vdW-DF2": [8.9, 10.5, 11.6], "optB88-vdW": [5.8, 8.1, 9.6], "HSE06-D3(BJ)": [5.1, 7.4, 9.0], "ωB97M-V": [1.6, 4.7, 6.7], "spread": [7.3, 5.8, 4.9]}}}}}, "precursor_on_a_layer_with_one_molecule_missing": {"oxidised W": {"cell": "1.46 nm², with 139 atoms in the slab and its layer, 1×1 k-points and a cutoff of 540 eV", "doubts": ["Some of these results are doubtful; see the notes after them."], "whole_molecule": {"held_by": "bonding of its Hf to the face's O and hydrogen bonding of its Cl to an inhibitor's H", "shortest_distances_Å": {"its Cl to an inhibitor's H": 2.42, "its Hf to the face's O": 2.07}, "height_of_its_Hf_above_the_undisturbed_layer's_highest_heavy_atom_Å": -1.2, "bader_charge_of_the_bound_molecule_e": -0.17, "binding_energy_eV": {"r²SCAN+rVV10": -2.06, "rev-vdW-DF2": -1.73, "optB88-vdW": -2.02, "HSE06-D3(BJ)": -2.06, "spread": "0.33 eV (16%)"}, "vibrations": "estimated", "desorption": {"log10_prefactor_per_second_at_250_C": 17.8, "log10_rate_constant_per_second": {"r²SCAN+rVV10": [-6.9, -2.2, 1.0], "rev-vdW-DF2": [-2.9, 1.0, 3.7], "optB88-vdW": [-6.4, -1.8, 1.3], "HSE06-D3(BJ)": [-6.9, -2.1, 1.1], "spread": [4.0, 3.2, 2.7]}}}, "fastest_reaction_by_r²SCAN+rVV10_at_250_C": {"equation": "O–H* + HfCl₄ → O–HfCl₃* + HCl", "doubts": ["Some of these results are doubtful; see the notes after them."], "sort": "exchange of its Cl with the face's O–H", "lengths_at_its_top_Å": {"O–H, parting": 1.21, "H–Cl, forming": 1.54, "Hf–O, forming": 2.08}, "reaction_energy_with_the_by_product_in_the_gas_eV": {"r²SCAN+rVV10": -1.66, "rev-vdW-DF2": -1.42, "optB88-vdW": -1.62, "HSE06-D3(BJ)": -1.87, "spread": "0.45 eV (27%)"}, "desorption_barrier_of_the_by_product_eV": {"r²SCAN+rVV10": 0.45, "rev-vdW-DF2": 0.44, "optB88-vdW": 0.5, "HSE06-D3(BJ)": 0.47, "spread": "0.06 eV (13%)"}, "vibrations": "from the clean face and estimated", "log10_prefactor_per_second_at_250_C": 13.1, "notes_on_the_results": {"doubts": ["Its saddle wasn't followed down to the reactants and the products."]}}, "other_reactions": [{"equation": "O–[C₄H₁₃NSi]* + HfCl₄ → O–HfCl₃* + [C₄H₁₃NSi]Cl, where the inhibitor's group is in square brackets", "doubts": ["Some of these results are doubtful; see the notes after them."], "r²SCAN+rVV10": {"reaction_energy_with_the_by_product_adsorbed_eV": -0.59}, "notes_on_the_results": {"doubts": ["What the equation has leaving would be an ion, or a radical if it were neutral, so it has no energy here. It would probably give a proton back first, which wasn't calculated.", "The surface without what leaves has no sound energy, so the rate takes that leaving to be free."]}}], "notes_on_the_results": {"doubts": ["D3's coefficients for W switch near these structures, by a step of about 0.13 eV for each such atom, so HSE06-D3(BJ)'s values are less sure."]}}, "SiO₂": {"whole_molecule": {"held_by": "bonding of its Hf to the face's O, bonding of its Hf to an inhibitor's N and hydrogen bonding of its Cl to the face's H", "shortest_distances_Å": {"its Cl to the face's H": 2.46, "its Hf to an inhibitor's N": 2.49, "its Hf to the face's O": 2.26}, "height_of_its_Hf_above_the_undisturbed_layer's_highest_heavy_atom_Å": -0.7, "bader_charge_of_the_bound_molecule_e": -0.1, "binding_energy_eV": {"r²SCAN+rVV10": -1.16, "rev-vdW-DF2": -0.82, "optB88-vdW": -1.07, "HSE06-D3(BJ)": -1.2, "ωB97M-V": -1.4, "spread": "0.58 eV (50%)"}, "vibrations": "estimated", "desorption": {"log10_prefactor_per_second_at_250_C": 18.0, "log10_rate_constant_per_second": {"r²SCAN+rVV10": [4.1, 6.8, 8.5], "rev-vdW-DF2": [8.1, 10.0, 11.3], "optB88-vdW": [5.1, 7.6, 9.2], "HSE06-D3(BJ)": [3.6, 6.4, 8.2], "ωB97M-V": [1.2, 4.4, 6.6], "spread": [6.9, 5.6, 4.7]}}}, "fastest_reaction_by_r²SCAN+rVV10_at_250_C": {"equation": "O–H* + HfCl₄ → O–HfCl₃* + HCl", "doubts": ["Some of these results are doubtful; see the notes after them."], "sort": "exchange of its Cl with the face's O–H", "lengths_at_its_top_Å": {"O–H, parting": 2.2, "H–Cl, forming": 1.32, "Hf–O, forming": 2.01}, "reaction_energy_with_the_by_product_in_the_gas_eV": {"r²SCAN+rVV10": -0.53, "rev-vdW-DF2": -0.35, "optB88-vdW": -0.58, "HSE06-D3(BJ)": -0.57, "ωB97M-V": -0.74, "spread": "0.39 eV (74%)"}, "vibrations": "from the clean face and estimated", "log10_prefactor_per_second_at_250_C": 13.1, "notes_on_the_results": {"doubts": ["Its saddle is so flat that the precursor's and the reacting atoms' vibrations show no unstable mode, so it may be only a shoulder.", "In the learned potential its products didn't keep the equation's bonds while they lay together on the surface, so only their energy apart is given.", "The search met a form of the layer that lies 0.30 eV below the one that it was given, and its energies count from that."]}}, "other_reactions": [{"equation": "O–[C₄H₁₂NSi]* + HfCl₄ → O–HfCl₃* + [C₄H₁₂NSi]Cl, where the inhibitor's group is in square brackets", "r²SCAN+rVV10": {"reaction_energy_with_the_by_product_in_the_gas_eV": 0.0}, "notes_on_the_results": {"doubts": ["The search met a form of the layer that lies 0.30 eV below the one that it was given, and its energies count from that."]}}], "notes_on_the_results": {"doubts": ["The search met a form of the layer that lies 0.30 eV below the one that it was given, and its energies count from that."]}}}, "comparison": {"about": "These are calculated steps on ideal slabs, and no forecast of whether or where a film grows, even where the methods agree. A rule that we built on such steps called 22 of 50 published cases of selective deposition rightly (44%), where always saying “no selectivity” gets 25. What follows comes from the same states as the rates above. The precursor's uptake is how often an empty site gains it for at least a second. Where the bound molecule stays that long, every collision is assumed to count, less any that a calculated saddle before that state turns back. Otherwise it's the collisions times the chance of its likeliest reaction that leaves its central atom there. It has a range where a product can fall back or carry that atom off, or where the whole molecule, if it ignored its neighbours, would fill most sites but leaves within a second, as the further step that uses that state up takes a second or no time. Where r²SCAN+rVV10 has a by-product leave within that second, its calculated exit is the further step, and gives no range. By our own criterion the inhibitor stays where a lone molecule takes the layer's form within 100 s at 100 Pa, and then can't return to the gas within a second. A form that loses an H to a metal, or an acidic one to a bare metallic nitride's N or a metal's adsorbed O (whose hop to the metal is assumed), stays instead unless it's over 0.2 eV uphill in free energy, with that H adsorbed or gone as H₂ at 0.1 Pa, and always where we lack the H's energy. The layer is then taken to be complete, unless heat removes one of its molecules, or takes one over the top of a scission on a metal (other than a β hydrogen's), within a second, which may only thin it, and the precursor then has no rate. Nor has it where a form that wouldn't last crosses such a top, or loses one of two fragments other than H, sooner than it returns to the gas. Otherwise, where no form stays the surface is taken to be clean, though a few molecules may still break there, and where only another form does, whose layer wasn't calculated, the precursor has no rate. A layer is full by our own cut-off on what a further molecule gains, and a missing molecule's site is as it was before the inhibitor came. Further bonds, cross-links and reactions of a molecule's leftover ligands are left out, and only a few sorts of loss were searched. A form that has given off a by-product is assumed not to return, though on a hydroxylated oxide it might, by taking a neighbouring OH's proton.", "the_inhibitor's_fate": {"oxidised W": {"note": "These leave out its decomposition, which has no calculated rate.", "r²SCAN+rVV10": ["stays", "stays", "stays"], "rev-vdW-DF2": ["stays", "stays", "stays"], "optB88-vdW": ["stays", "stays", "stays"], "HSE06-D3(BJ)": ["stays", "stays", "stays"]}, "SiO₂": {"r²SCAN+rVV10": ["stays", "stays", "stays"], "rev-vdW-DF2": ["stays", "stays", "stays"], "optB88-vdW": ["stays", "stays", "stays"], "HSE06-D3(BJ)": ["stays", "stays", "stays"], "ωB97M-V": ["stays", "stays", "stays"]}}, "log10_of_the_precursor's_uptake_on_oxidised W_over_that_on_SiO₂": {"without the inhibitor": {"r²SCAN+rVV10": [0.0, 0.0, 0.0], "rev-vdW-DF2": [0.1, 0.4, 0.9], "optB88-vdW": [0.0, 0.0, 0.1], "HSE06-D3(BJ)": [0.0, 0.0, 0.0], "ωB97M-V": [0.0, 0.0, 0.0], "spread": [0.1, 0.4, 0.9]}}, "at_250_C": {"the inhibitor": "By r²SCAN+rVV10, on oxidised W the inhibitor stays, and on SiO₂ it stays. On oxidised W the layer is of what a lone molecule went on to become (SiMe₂(NMe₂)₂ + 2 H* → SiC₄H₁₃N* + C₂H₇N) after exchange of its NMe₂ with the face's O–H, which might not happen in a crowd. On oxidised W each of its molecules keeps a reactive group on its Si, whose further reactions are left out. On oxidised W no rate is given for the layer's loss by heat or H₂O. On SiO₂ one more molecule would still lower the free energy, by up to 0.5 eV, so a real layer may be denser, and may block better. On SiO₂ each of its molecules keeps a reactive group on its Si, whose further reactions are left out.", "without the inhibitor": "By r²SCAN+rVV10, on oxidised W the precursor is taken up by reacting (O–H* + HfCl₄ → O–HfCl₃* + HCl), at about 10^4 s⁻¹. On SiO₂ the precursor is taken up by reacting (O–H* + HfCl₄ → O–HfCl₃* + HCl), at about 10^4 s⁻¹. Its calculated uptake is within tenfold on the two by all 5 methods. It's over 1 s⁻¹ on both by all 5 methods."}}, "run_times": {"about": "Measured hours of all the calculations that this pair draws on, most of which other records share. A card is a GPU.", "programs": ["dft", "dft", "PET-MAD-S 1.6.0", "dft-python", "simple-dftd3 1.7"], "r²SCAN+rVV10": {"core_hours": 572.29}, "rev-vdW-DF2": {"core_hours": 29.48}, "optB88-vdW": {"core_hours": 34.7}, "HSE06-D3(BJ)": {"core_hours": 68.75, "card_hours": 0.29}, "ωB97M-V": {"core_hours": 84.56, "card_hours": 0.58}, "searches, and other runs": {"core_hours": 486.66, "card_hours": 0.29}}}